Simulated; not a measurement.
{"formula": "BaAl(BO3)F2", "space_group": "P-62c", "property": "Seebeck coefficient against doping and temperature", "of": {"carriers": "electrons"}, "method": {"name": "Boltzmann equation at a constant relaxation time, on r²SCAN's bands with spin–orbit coupling", "program": "The DFT code and BoltzTraP2 26.3.1", "known_error": "In our only tests with gaps over 1 eV in r²SCAN, on three oxides and TiCoSb, whose gaps reach 2.2 eV, it fell short of all 14 measured coefficients, typically by a third. Our checks add no k-points between the lines that a note describes, so a value can occasionally be off by several times what they show, above all where many bands cross near an edge, as in a supercell."}, "notes": ["Each mass is that of one parabolic band with as many electrons and the same conductivity or Seebeck coefficient.", "The values without an axis are for grains of all orientations side by side.", "While one sign of carrier conducts, the coefficient depends on how the relaxation time changes with energy, and not on its length. The second set of values has scattering in proportion to the density of states, which in doped crystals missed measurements by more, nearly always falling short, and sometimes had the wrong sign.", "Doping only moves the Fermi level in the static crystal's bands, which is crude at 10²¹ per cm³. Phonon drag and polarons are left out, and whether the crystal can be so doped or so heated isn't calculated.", "The remaining notes are on the crystal's structure and ground state.", "The gap in r²SCAN is typically 20 to 30% too narrow, by our tests."], "caution": "Some of these results are doubtful; see the notes after them.", "values": {"net_doping_per_cm3": [1e+18, 1e+19, 1e+20, 1e+21], "seebeck_coefficient_microvolt_per_K": {"300 K": [-394, -204, -63, null], "600 K": [-483, -288, -116, null], "900 K": [-538, -341, -160, null]}, "seebeck_coefficient_with_scattering_by_density_of_states_microvolt_per_K": {"300 K": [-349, -164, -39, null], "600 K": [-436, -242, -80, null], "900 K": [-487, -291, -113, null]}, "seebeck_coefficient_by_axis_microvolt_per_K": {"a": {"300 K": [-394, -204, -63, null], "600 K": [-483, -288, -116, null], "900 K": [-537, -341, -159, null]}, "c": {"300 K": [-394, -204, -63, null], "600 K": [-484, -288, -117, null], "900 K": [-538, -342, -160, null]}}, "conductivity_over_relaxation_time_1e18_per_ohm_m_s": {"300 K": [0.06, 0.6, 5.8, null], "600 K": [0.059, 0.58, 5.6, null], "900 K": [0.057, 0.56, 5.4, null]}, "conductivity_over_relaxation_time_by_axis_1e18_per_ohm_m_s": {"a": {"300 K": [0.06, 0.6, 5.7, null], "600 K": [0.059, 0.58, 5.6, null], "900 K": [0.056, 0.56, 5.4, null]}, "c": {"300 K": [0.06, 0.6, 5.8, null], "600 K": [0.059, 0.59, 5.7, null], "900 K": [0.057, 0.57, 5.5, null]}}, "fermi_level_above_the_conduction_band_bottom_eV": {"300 K": [-0.05, 0.02, 0.16, null], "600 K": [-0.16, -0.04, 0.15, null], "900 K": [-0.29, -0.11, 0.12, null]}, "conductivity_mass_in_electron_masses": {"300 K": [0.47, 0.47, 0.49, null], "600 K": [0.48, 0.48, 0.5, null], "900 K": [0.5, 0.5, 0.52, null]}, "seebeck_mass_in_electron_masses": {"300 K": [0.46, 0.46, 0.46, null], "600 K": [0.46, 0.46, 0.47, null], "900 K": [0.47, 0.47, 0.48, null]}, "highest_power_factor_over_relaxation_time_1e10_W_per_m_K2_s": {"300 K": 2.8, "600 K": 7.7, "900 K": 16}, "doping_at_that_power_factor_per_cm3": {"300 K": 3e+19, "600 K": 7e+19, "900 K": 8e+20}, "seebeck_coefficient_at_that_power_factor_microvolt_per_K": {"300 K": -135, "600 K": -136, "900 K": -72}, "with_a_coefficient_of_at_least_100_microvolt_per_K": {"highest_power_factor_over_relaxation_time_1e10_W_per_m_K2_s": {"900 K": 14}, "doping_at_that_power_factor_per_cm3": {"900 K": 2e+20}, "seebeck_coefficient_at_that_power_factor_microvolt_per_K": {"900 K": -127}}, "gap_of_these_bands_eV": 7.2}, "structure": {"cell": {"a": 4.887, "c": 9.373}, "sites": [["Ba", "2a", 0, 0, 0], ["Al", "2c", "1/3", "2/3", 0.25], ["B", "2d", "2/3", "1/3", 0.25], ["O", "6h", 0.3829, 0.0555, 0.25], ["F", "4f", "1/3", "2/3", 0.0538]], "relaxed_in": "r²SCAN", "starting_structure": "a measured one from the Crystallography Open Database"}, "ground_state": {"method": "r²SCAN", "program": "dft", "energy_above_hull_meV_per_atom": 0, "magnetic_order": "none"}, "notes_on_the_results": {"notes": ["The bands have a gap of 7.20 eV, against a gap of 7.20 eV without spin–orbit coupling.", "Within 0.3 eV of their bottom, the conduction bands have minima at Γ (one valley).", "The sums count the calculated bands' states within 1.2 eV of the band edges, with BoltzTraP2's limit on the Fermi function's argument (fd._FD_XMAX) set to 60. For the second set, our script finds the mean squared velocity at each energy in bins of 0.005 meV, on up to eight randomly shifted k-meshes.", "BoltzTraP2 interpolated the bands from 216 k-points that symmetry leaves distinct, and misses further points near the edges by about 1 meV. The crystal's lattice planes lie up to 9.4 Å apart, so each k-point near a band edge was put on a line of 16 across the zone, at right angles to those planes. As a check, the sums were repeated with lines of half as many, and with a Fourier series that is smoother from one line to the next, each time with other random shifts. That changes the given tables of Seebeck coefficients and conductivities by 2% or less, with a coefficient's size taken as at least 86 μV/K and at most 500.", "A null Seebeck coefficient at one doping is where the Fermi level would lie over 0.5 eV beyond the gap, which wasn't calculated.", "The highest power factor is sought among the dopings of 10¹⁷ to 10²¹ per cm³ that give the coefficient the carriers' own sign, and leave the Fermi level within 0.5 eV of the gap. At 900 K it is still rising at one of those limits. At 900 K its coefficient is under 100 μV/K in size, so the carriers' own conduction of heat would leave a poor thermoelectric.", "The remaining notes are on the crystal's structure and ground state.", "The crystal's relaxation began in space group P-6 with 16 atoms in the primitive cell, and ended within 0.03 Å of the higher symmetry of space group P-62c."]}, "run_times": {"this_property": ["r²SCAN+SOC single point with band energies, 4 runs (16 atoms, 75 k-points): from 9 s (bands at 3 k-points) to 2.2 min (bands at 150 k-points) on 16 vCPUs, summing to 3.5 min.", "BoltzTraP2, band interpolation and Boltzmann transport, 3 runs (16 atoms, 28 bands): from 39 s (216 irreducible k-points) to 46 s (128 irreducible k-points) on 4 vCPUs (AMD EPYC), summing to 2.1 min.", "BoltzTraP2, band interpolation and search for valleys (16 atoms, 28 bands, 72 irreducible k-points): 3 s on 4 vCPUs (AMD EPYC).", "Together these used 65 vCPU-minutes."]}}